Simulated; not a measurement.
{"formula": "FeC6H2O4N2·2H2O", "space_group": "P-1", "property": "infrared spectrum", "method": {"name": "r²SCAN+rVV10, from the harmonic vibrations at Γ and the Born charges, with those charges from Berry phases, and with the electronic permittivity in HSE06", "program": "dft", "known_error": "In our tests of r²SCAN on 200 measured infrared and Raman lines of 41 crystals, half of the frequencies were within 1.6% and nine in ten within 7%, soft ones worst, but no intensity was compared with a measurement; none of those tests was on a magnet."}, "notes": ["By symmetry, the optical modes are 30Ag, seen in Raman spectra alone; and 30Au, seen in infrared spectra alone.", "Only a few kinds of bond are examined in naming a mode's motion, so it may also stretch others.", "The lines are at their harmonic, transverse frequencies. Stability away from Γ wasn't calculated. Intensities are areas, averaged over directions and for a mole of the formula as it's written. A relative one has the largest as 100, and is null where symmetry forbids the line. Only the main shares of the kinetic energy are given.", "The remaining notes are on the crystal's structure and ground state.", "Without a U, the gap in r²SCAN+rVV10 of a compound with moments on an open d shell can be several times too narrow.", "r²SCAN+rVV10 can choose the wrong magnetic order, or give one to a crystal that really has none."], "caution": "Some of these results are doubtful; see the notes after them.", "structure": {"cell": {"a": 4.98, "b": 6.353, "c": 6.96, "alpha": 99.25, "beta": 103.41, "gamma": 111.9}, "sites": [["Fe", "1a", 0, 0, 0], ["C", "2i", 0.0964, 0.875, 0.3841], ["C", "2i", 0.1072, 0.8574, 0.5809], ["C", "2i", 0.2172, 0.7448, 0.2549], ["O", "2i", 0.1936, 0.7762, 0.0751], ["O", "2i", 0.3356, 0.6231, 0.328], ["O", "2i", 0.4326, 0.2899, 0.125], ["N", "2i", 0.0126, 0.9833, 0.6994], ["H", "2i", 0.2004, 0.7451, 0.6443], ["H", "2i", 0.4207, 0.6856, 0.9508], ["H", "2i", 0.4298, 0.4375, 0.1955]], "relaxed_in": "r²SCAN+rVV10", "starting_structure": "a measured one from the Crystallography Open Database"}, "values": {"infrared_active_lines": 30, "strongest_line_cm-1": null}, "ground_state": {"method": "r²SCAN+rVV10", "program": "dft", "energy_above_hull_meV_per_atom": 147, "magnetic_order": "antiferromagnetic"}, "notes_on_the_results": {"notes": ["In our tests HSE06's electronic permittivity was 5% below the measured one in MnO, and 7 to 25% below PBEsol+U's in four oxides. In r²SCAN+rVV10 the least direct gap is only 0.29 eV, under our limit of 0.3 eV, below which the response to a field may not be converged. So the spectrum's numbers are only as calculated, and none but the number of lines counts as a value.", "The second strongest line, at 3451 cm⁻¹, is 80% as strong as the strongest, so a small error could make them change places.", "The Born charges, as means over directions and each element's atoms, are −1.16 for Fe, 0.44 for C, −1.32 for O, 1.55 for N and 0.55 for H. A line's dipole needn't follow from the mean Born charges, since their principal values run from −8.46 to 2.74 for Fe, from −2.15 to 2.89 for C, from −2.59 to 0.00 for O, from −0.33 to 5.25 for N and from 0.13 to 1.75 for H.", "The highest longitudinal wave lies at 3491 cm⁻¹.", "The remaining notes are on the crystal's structure and ground state.", "Its volume ends 8% smaller than in the measured structure from which it began. The calculation leaves out thermal and zero-point expansion."]}, "run_times": {"this_property": ["r²SCAN+rVV10 finite-difference Γ-point phonons with their ground state (42 atoms, 120 k-points, spin-polarised): 90 min on 16 vCPUs (Intel Xeon).", "r²SCAN+rVV10 single point with Berry-phase polarisation, 64 runs (42 atoms, 150 k-points, spin-polarised): 18 s to 3.2 min each on 16 vCPUs, summing to 1.8 h.", "HSE06 single point (42 atoms, 36 k-points, spin-polarised): 60 s on 16 vCPUs (AMD EPYC).", "HSE06 DFPT permittivity and Born charges with their ground state (42 atoms, 36 k-points, further k-points of its own for the field's response, spin-polarised): 30 min on 32 vCPUs (Intel Xeon).", "Together these used 69 vCPU-hours."]}}